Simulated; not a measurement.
{"formula": "RhSnRuO6", "space_group": "P4_2nm", "property": "orbital make-up of the electronic states", "method": {"name": "r²SCAN, with Löwdin's projections of the states", "program": "our DFT code", "known_error": "In our tests on 61 crystals, our DFT code and VASP agreed within 0.05 eV on a centre and 1 point on a share nine times in ten, but another choice of orbitals often changes a share by 10 to 60% of itself, and typically moves a centre by 0.1 eV, or by 0.3 for an early metal's d and 0.7 for a metal's p."}, "notes": ["Our DFT code projects the states on free atoms' orbitals, made orthogonal by Löwdin's method, and our own script averages over energy, so counts and shares are approximate.", "A shell's centre is the mean energy of the middle 80% of its filled states, over all its element's atoms, and its marks are the means around their 10% and 90% points. Its count includes its share of the bonds, so a formally empty shell has one too.", "What a shell has below the lowest energy that is counted, as in the 2s bands of N, O and F, is left out, so its count can be short.", "Energies are from the Fermi level, and states are counted down to −12 eV, or −17 for Sn 5s. A shell may have gaps between its marks, so its centre is a mean and needn't be a level. Weight in a distant band can pull a mark far out, and the centre too.", "Densities of states are of both spins, and are converged to about 5%, except beside narrow peaks and in dips. Those at the Fermi level are averaged over about 0.1 eV, so beside a steep edge they take in its tail.", "The rest of the states lies in shells that aren't named, such as most elements' outer s, or in no orbital, as between the atoms. Most metals' empty p shells aren't projected on, so their neighbours' counts and shares take in part of that weight.", "These states are calculated without spin–orbit coupling, which would split Sn 5p.", "The remaining notes are on the crystal's structure and ground state.", "Without a U, r²SCAN can turn an insulating oxide or halide with moments into a metal.", "The magnetic orders were compared without spin–orbit coupling, which is strong on Ru, and can change which is lowest.", "r²SCAN can give a metal moments that are too large, or that the real one lacks, and can choose the wrong order."], "structure": {"cell": {"a": 4.584, "c": 9.454}, "sites": [["Rh", "2a", 0, 0, 0], ["Sn", "2a", 0, 0, 0.3317], ["Ru", "2a", 0, 0, 0.6638], ["O", "4c", 0.1858, 0.1858, 0.8308], ["O", "4c", 0.1954, 0.1954, 0.5028], ["O", "4c", 0.1999, 0.1999, 0.1625]], "relaxed_in": "r²SCAN", "starting_structure": "a calculated one from the Alexandria database"}, "values": {"filled_shells": {"Rh 4d": {"electrons_per_atom": 7.0, "centre_eV": -3.19, "lower_mark_eV": -6.8, "upper_mark_eV": -0.7}, "Sn 5s": {"electrons_per_atom": 0.6, "centre_eV": -7.52, "lower_mark_eV": -8.9, "upper_mark_eV": -2.2}, "Sn 5p": {"electrons_per_atom": 0.8, "centre_eV": -5.61, "lower_mark_eV": -7.5, "upper_mark_eV": -2.1}, "Ru 4d": {"electrons_per_atom": 5.8, "centre_eV": -3.5, "lower_mark_eV": -7.1, "upper_mark_eV": -0.4}, "O 2p": {"electrons_per_atom": 4.9, "centre_eV": -4.26, "lower_mark_eV": -7.1, "upper_mark_eV": -1.6}}, "states_at_the_fermi_level_per_eV_per_atom": 0.25, "mean_states_per_eV_per_atom_in_ranges_from_the_fermi_level": {"−1.5 to 0 eV": 0.58, "−0.3 to 0 eV": 0.41, "0 to 0.3 eV": 0.28, "0 to 1.5 eV": 0.23}, "shares_at_the_fermi_level_percent": {"O 2p": 39, "Rh 4d": 30, "Ru 4d": 27, "Sn 5p": 1, "the rest": 2}, "states_at_the_fermi_level_per_eV_per_atom_of_its_element": {"Rh 4d": 0.68, "Sn 5s": 0.006, "Sn 5p": 0.021, "Ru 4d": 0.62, "O 2p": 0.15}}, "ground_state": {"method": "r²SCAN", "program": "our DFT code", "energy_above_hull_meV_per_atom": 73, "magnetic_order": "ferrimagnetic"}, "notes_on_the_results": {"notes": ["Within 1.5 eV of the Fermi level the density of states, per eV and atom and averaged over about 0.1 eV, is highest (0.76) at −0.85 eV. It stays above half of that from −1.73 to −0.12 eV, which reaches beyond those 1.5 eV. Within 1.5 eV of the Fermi level it is lowest (0.031) at +1.40 eV."]}, "run_times": {"this_property": ["Our DFT code, r²SCAN single point with density of states (18 atoms, 256 k-points, 1,372-point k-mesh for the density of states, spin-polarised): 92 s on 16 vCPUs (AMD EPYC)."]}}